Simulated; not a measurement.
{"formula": "Ba6La2Ga4O15", "space_group": "Cc", "property": "refractive index and optical absorption", "method": {"name": "r²SCAN by independent particles, moved to HSE06's gap, without excitons, local fields, phonons or spin–orbit coupling", "program": "dft", "known_error": "In our tests on 54 crystals with direct gaps over 1.2 eV, it missed the refractive index measured below the gap by 3% on average, while Abbe numbers were about a quarter too high, and absorption near the edge was often only half the measured."}, "notes": ["r²SCAN misplaces the f levels of La, so the transitions from or to them are unreliable.", "The remaining notes are on the crystal's structure and ground state.", "The gap in r²SCAN is typically 20 to 30% too narrow, by our tests."], "structure": {"cell": {"a": 11.912, "b": 20.416, "c": 7.102, "beta": 90.57}, "sites": [["Ba", "4a", 0, 0.0019, 0], ["Ba", "4a", 0.0045, 0.1746, 0.3364], ["Ba", "4a", 0.2202, 0.2626, 0.6666], ["Ba", "4a", 0.2378, 0.4137, 0.3343], ["Ba", "4a", 0.2584, 0.0876, 0.8239], ["Ba", "4a", 0.5002, 0.167, 0.5177], ["La", "4a", -0.0011, 0.4796, 0.6614], ["La", "4a", 0.2827, 0.2403, 0.1644], ["Ga", "4a", 0.0047, 0.1782, 0.8307], ["Ga", "4a", 0.0016, 0.3348, 0.4731], ["Ga", "4a", 0.2307, 0.4125, 0.8388], ["Ga", "4a", 0.2693, 0.0878, 0.3242], ["O", "4a", 0.0008, 0.417, 0.3324], ["O", "4a", 0.0227, 0.0992, 0.7146], ["O", "4a", 0.1201, 0.295, 0.3265], ["O", "4a", 0.1218, 0.3811, 0.6607], ["O", "4a", 0.1257, 0.1964, 0.9893], ["O", "4a", 0.135, 0.4667, 0.9712], ["O", "4a", 0.1476, 0.0446, 0.232], ["O", "4a", 0.2372, 0.1642, 0.4455], ["O", "4a", 0.2703, 0.3417, 0.9871], ["O", "4a", 0.3498, 0.4548, 0.7353], ["O", "4a", 0.3631, 0.0336, 0.4645], ["O", "4a", 0.3713, 0.3103, 0.4505], ["O", "4a", 0.374, 0.1209, 0.1488], ["O", "4a", 0.3815, 0.2061, 0.8423], ["O", "4a", 0.4946, 0.2485, 0.1639]], "relaxed_in": "r²SCAN", "starting_structure": "a calculated one from the Materials Project"}, "values": {"refractive_index_at_long_wavelengths": 1.93, "electronic_permittivity": 3.74, "refractive_index_at_589_nm": 1.97, "birefringence_at_long_wavelengths": 0.008, "birefringence_at_589_nm": 0.008, "abbe_number": 39, "onset_of_direct_absorption_at_1_per_μm_eV": 5.32, "onset_above_band_gap_eV": 0.14, "onset_of_direct_absorption_at_10_per_μm_eV": 6.05, "direct_absorption_at_589_nm_per_μm": 0, "efficiency_of_an_ideal_solar_cell_0.5_μm_thick_by_direct_absorption_percent": 0.0}, "ground_state": {"method": "r²SCAN", "program": "dft", "energy_above_hull_meV_per_atom": 0, "magnetic_order": "none"}, "notes_on_the_results": {"notes": ["Every transition is moved up by 0.91 eV, which makes the least direct gap 5.20 eV, as in HSE06. That is also its band gap, to within 0.02 eV.", "The transition across r²SCAN's least direct gap, at Γ, is weak: its Kane energy 2|p|²/m is 0.61 eV, as a mean over polarisations. The first transition at that point whose mean Kane energy is 1 eV or more lies 0.13 eV higher.", "The polarisations' onsets lie close together: their spread, from where one reaches 1 per μm to where all do, is 0.07 eV.", "Up to 12 eV, the mean ε₂, smoothed by 0.1 eV, has peaks of 5.3 at 7.6 eV and 4.7 at 8.9 eV.", "The onsets share the error of HSE06's gap. In our tests on crystals other than halides to which it gave 4 to 6 eV, HSE06 missed 14 measured band gaps by 0.4 eV on average, nearly always too narrow, and 28 edges of absorption by as much, either way."]}, "run_times": {"this_property": ["HSE06 single point with band energies (54 atoms, 6 k-points, bands at 4 k-points): 59 s on 32 vCPUs (AMD EPYC).", "r²SCAN single point with independent-particle optics (54 atoms, 24 k-points, 12-point k-mesh for the optics, 508 bands, k·p interpolation between the k-points): 3.4 min on 16 vCPUs (Intel Xeon).", "r²SCAN single point with independent-particle optics (54 atoms, 24 k-points, 1 k-point for the optics, 206 empty bands): 65 s on 16 vCPUs (AMD EPYC).", "Together these used 1.7 vCPU-hours."]}}